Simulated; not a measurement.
{"material": "a (111) superlattice of rock-salt MgO and CaO, with 3 and 1 planes of cations in turn, stress-free", "wanted": "its permittivity, soft modes and gap, as a capacitor's dielectric", "series": ["a (111) superlattice of rock-salt MgO and another oxide, with 3 and 1 planes of cations in turn, stress-free: that oxide changes", "a (hkl) superlattice of rock-salt MgO and CaO, with 3 and 1 planes of cations in turn, stress-free: the layers' plane changes", "a (111) superlattice of rock-salt MgO and CaO, stress-free: the number of planes of each changes"], "method": "Plane-wave PAW DFT in VASP 6.6.1 (a patched build, r10), at 0 K and without spin, in a neutral periodic cell, Mg₁₂Ca₄O₁₆. It has a cutoff of 600 eV, mostly the GW potentials, a correction for Pulay stress, and 16 k-points, moved a quarter of a step off Γ. The learned potential PET-MAD searched for distortions from 34 shaken starts, and PBEsol relaxed its lowest minimum. Each functional relaxed the atoms and the lattice itself, and went on downhill wherever a vibration at Γ was unstable, alone or with a strain, whose stiffness was taken from the learned potential. So only distortions with this cell's period were tried. Force constants are by central differences: along all 93 directions in PBEsol, and along the soft and polar ones (5 in r²SCAN+rVV10 and 5 in the LDA) in the others, with PBEsol's between the rest. Optical permittivities and Born charges are by perturbation theory, which VASP doesn't have for meta-GGAs. So each permittivity that is labelled r²SCAN+rVV10 has that functional's structure and forces, but PBEsol's optical part and Born charges on that structure. For fields of 1 MV/cm, the atoms are relaxed at fixed strain under the field's forces on their zero-field Born charges, with the symmetry that the field leaves. Gaps are on a finer mesh through Γ. A hybrid's is for the r²SCAN+rVV10 structure, as PBEsol's gap there plus the hybrid's change from it on a coarse mesh. The dielectric-dependent hybrid is PBE0 with its share of exact exchange set to 1 over PBEsol's mean optical permittivity there.", "definitions": "Permittivities are relative and at fixed strain, for one domain with classical ions at 0 K, and have no part from moving walls, hopping defects or carriers. a, b and c are the conventional axes of the ideal rock-salt structure, as this cell deforms them. Where it shears them, values along a, b and c are along the three perpendicular directions that lie nearest to them. A mean is a third of the trace. A numerical range is for every force constant being 0.1 eV/Å² stiffer or softer, and a permittivity is given as over a value where a direction that carries a dipole is too flat to resolve. The permittivity between two fields is the change in electric displacement over the change in field, each applied to the relaxed cell. An axis's soft mode is the lowest transverse vibration that gives at least a tenth of the ions' permittivity along it, or else the one that gives most. Where several give about a tenth, a slight change in the forces can change which that is. A negative frequency is an imaginary one. A polar distortion is one that allows a polarisation which the ions on their ideal sites wouldn't, and may be only a dopant's off-centring. Shifts are from the nearest ideal sites, less the anions' mean shift. Their polarisation has no part from the electrons, and includes that of the atoms that move around a dopant or vacancy, which isn't ferroelectricity. Space groups hold within 0.012 Å, and coordinations are Hoppe's effective ones. A cell's framework is the bonds of the cations on Mg's sites, up to 1.3 times each one's mean length. The cell counts as its phase while it keeps most of the ideal framework's bonds, gains few others, and keeps roughly its shape, so it may be tilted, distorted, or rebuilt around a dopant.", "known_errors": ["Against measurements, where the first method is judged by marks that were set beforehand. In these checks alone, a cell with any polar distortion counts as having a 1/ε of 0, since none of the measured crystals is ferroelectric.", "1/ε of rock-salt oxides at room temperature, in r²SCAN+rVV10, PBEsol and the LDA: 4 values are off by a mean 20%, 32% and 29%, or with signs −18%, −32% and −27% (mark 20%). That passes.", "1/ε between undoped oxides or their axes, in r²SCAN+rVV10, PBEsol and the LDA: 20 changes are off by 23%, 24% and 26% of their mean size (mark 50%); the sign is right in 20, 20 and 20 of 20 (mark 80%). That passes. Scored again afterwards, with each polar cell's own permittivity: 20 changes are off by 24%, 26% and 26% of their mean size; the sign is right in 20, 19 and 20 of 20.", "The permittivity in a field has no check against measurements for such oxides.", "Undoped oxides' soft modes at room temperature, in r²SCAN+rVV10, PBEsol and the LDA: 11 values are off by a mean 17%, 27% and 15%, or with signs −14%, −27% and −9% (mark 15%). That misses.", "Undoped oxides' lattice constants at room temperature, in r²SCAN+rVV10, PBEsol and the LDA: 12 values are off by a mean 0.2%, 0.3% and 1.2%, or with signs −0.2%, −0.3% and −1.2% (mark 0.5%). That passes.", "Undoped oxides' optical permittivity, which for the first method is PBEsol's on its structure, in r²SCAN+rVV10, PBEsol and the LDA: 7 values are off by a mean 15%, 16% and 15%, or with signs 15%, 16% and 15% (mark 10%). That misses.", "Undoped oxides' gaps, mostly optical ones, in HSE06, the dielectric-dependent hybrid, r²SCAN+rVV10, PBEsol and the LDA: 18 values are off by a mean 8%, 6%, 29%, 42% and 40%, or with signs −2.6%, 3.0%, −29%, −42% and −40% (mark 10%); 11 changes are off by 38%, 20%, 38%, 48% and 43% of their mean size (mark 50%); the sign is right in 10, 11, 10, 9 and 10 of 11 (mark 80%). That passes.", "No superlattice has a check against measurements.", "Measured films of about Mg₁₃Be₃O₁₆ have a permittivity of 18 (Lee and others), nearly twice MgO's, which this method misses: r²SCAN+rVV10 gives about 9.6, against MgO's 9.5.", "A finer k-mesh moved a soft mode's force constant by up to 0.1 eV/Å² in rutile, anatase and SrTiO₃, which is about 3% of a permittivity of 100, and 30% of one of 1,000. Equivalent axes can differ by as much. Four cases were repeated whole on finer meshes, which moved their gaps by under 1%.", "In the first 63 repeats in Quantum ESPRESSO, with other potentials, PBEsol's 1/ε differed by a median 3%. Soft crystals differed more: KTaO₃'s permittivity was about 330 here and 2,500 there, and BaO's 109 and 75.", "The learned potential slightly favours polar forms. Of the first 135 cells that were searched again from another seed, two ended lower, by 1 and 4 meV per formula unit. "], "static_permittivity_normal_to_the_layers": {"r²SCAN+rVV10": 11.3, "PBEsol": 12.1, "LDA": 11.4}, "static_permittivity_along_a_b_c": {"r²SCAN+rVV10": [11.3, 11.3, 11.3], "PBEsol": [12.1, 12.1, 12.1], "LDA": [11.3, 11.3, 11.3]}, "mean_static_permittivity": {"r²SCAN+rVV10": 11.3, "PBEsol": 12.1, "LDA": 11.3}, "optical_permittivity_along_a_b_c": {"PBEsol on the r²SCAN+rVV10 structure": [3.45, 3.45, 3.45], "PBEsol": [3.46, 3.46, 3.46], "LDA": [3.41, 3.41, 3.41]}, "normal to the layers": {"static_permittivity's_numerical_range": {"r²SCAN+rVV10": [11.2, 11.4], "PBEsol": [12.0, 12.2], "LDA": [11.3, 11.4]}, "permittivity_between_fields_of_±1_MV_per_cm": {"r²SCAN+rVV10": 11.4, "PBEsol": 12.1, "LDA": 11.4}, "polarisation_gained_in_each_field_uC_per_cm2": {"r²SCAN+rVV10": [0.92, 0.92], "PBEsol": [0.98, 0.98], "LDA": [0.92, 0.92]}, "energy_stored_in_each_field_J_per_cm3": {"r²SCAN+rVV10": [0.46, 0.46], "PBEsol": [0.49, 0.49], "LDA": [0.46, 0.46]}}, "soft_mode_along_a_b_c_per_cm": {"r²SCAN+rVV10": [355, 355, 355], "PBEsol": [337, 337, 337], "LDA": [359, 359, 359]}, "its_share_of_the_ions'_permittivity": {"r²SCAN+rVV10": [0.23, 0.23, 0.23], "PBEsol": [0.23, 0.23, 0.23], "LDA": [0.11, 0.11, 0.11]}, "the_cell's_lowest_and_highest_optical_vibration_per_cm": {"PBEsol": [152, 633]}, "gap_eV": {"r²SCAN+rVV10": 4.87, "PBEsol": 4.32, "LDA": 4.24, "HSE06": 6.1, "dielectric-dependent hybrid": 7.27}, "dielectric-dependent_hybrid's_share_of_exact_exchange": 0.29, "space_group": {"r²SCAN+rVV10": "R-3m", "PBEsol": "R-3m", "LDA": "R-3m"}, "a_b_c_A": {"r²SCAN+rVV10": [4.342, 4.342, 4.342], "PBEsol": [4.357, 4.357, 4.357], "LDA": [4.306, 4.306, 4.306]}, "angles_deg": {"r²SCAN+rVV10": [89.8, 89.8, 89.8], "PBEsol": [89.9, 89.9, 89.9], "LDA": [89.8, 89.8, 89.8]}, "volume_per_formula_unit_A3": {"r²SCAN+rVV10": 20.47, "PBEsol": 20.68, "LDA": 19.96}, "mean_polar_shift_of_Mg_along_a_b_c_A": {"r²SCAN+rVV10": [0.0, 0.0, 0.0], "PBEsol": [0.0, 0.0, 0.0], "LDA": [0.0, 0.0, 0.0]}, "what_explains_them_in_r²SCAN+rVV10": {"by_element": {"Mg": {"mean_bond_A": 2.133, "shortest_bond_A": 2.128, "coordination": 6.0, "largest_shift_A": 0.13, "mean_PBEsol_born_charge_along_a_b_c_e": [2.04, 2.04, 2.04]}, "Ca": {"mean_bond_A": 2.295, "shortest_bond_A": 2.295, "coordination": 6.0, "largest_shift_A": 0.0, "mean_PBEsol_born_charge_along_a_b_c_e": [2.27, 2.27, 2.27]}, "O": {"largest_shift_A": 0.2, "mean_PBEsol_born_charge_along_a_b_c_e": [-2.1, -2.1, -2.1]}}, "framework's_bonds": {"ideal": 96, "lost": 0, "new": 0}, "valence_edge": {"over_the_mean_potential_at_the_oxygen_cores_eV": 121.36, "elements'_shares": {"O": 0.98}}, "conduction_edge": {"over_the_mean_potential_at_the_oxygen_cores_eV": 126.23, "elements'_shares": {"Ca": 0.87, "O": 0.12}}}, "changes": {"from": "rock-salt MgO, stress-free", "1000 over the mean static permittivity": {"r²SCAN+rVV10": -17.5, "PBEsol": -16.5, "LDA": -18.1, "methods_agree_on_the_sign": "yes"}, "the gap, in eV": {"r²SCAN+rVV10": -0.88, "PBEsol": -0.33, "LDA": -0.8, "HSE06": -0.56, "dielectric-dependent hybrid": -0.84, "methods_agree_on_the_sign": "yes"}}, "r²SCAN+rVV10_structure": {"cell_A": [[4.334, 0.0, -4.334], [4.334, -4.334, 0.0], [-8.7, -4.366, -4.366]], "fractional_positions": {"Mg": "0.2500 0.7500 0.7500; 0.7500 0.2500 0.7500; 0.2500 0.2500 0.7500; 0.0042 0.0042 0.5127; 0.0042 0.5042 0.5127; 0.5042 0.0042 0.5127; 0.7500 0.7500 0.7500; 0.5042 0.5042 0.5127; 0.9958 0.4958 0.9873; 0.4958 0.9958 0.9873; 0.9958 0.9958 0.9873; 0.4958 0.4958 0.9873", "Ca": "0.2500 0.2500 0.2500; 0.2500 0.7500 0.2500; 0.7500 0.2500 0.2500; 0.7500 0.7500 0.2500", "O": "0.1229 0.1229 0.8686; 0.6229 0.6229 0.8686; 0.1229 0.6229 0.8686; 0.6229 0.1229 0.8686; 0.1317 0.1317 0.3952; 0.3771 0.3771 0.6314; 0.8771 0.8771 0.6314; 0.3771 0.8771 0.6314; 0.8771 0.3771 0.6314; 0.3683 0.3683 0.1048; 0.6317 0.6317 0.3952; 0.6317 0.1317 0.3952; 0.1317 0.6317 0.3952; 0.8683 0.8683 0.1048; 0.8683 0.3683 0.1048; 0.3683 0.8683 0.1048"}}, "run_times": ["a search with the learned potential PET-MAD, 3 runs (16 to 32 atoms): 26 to 56 s each on 16 vCPUs (AMD EPYC, Intel Xeon).", "PBEsol relaxation in VASP, 2 runs (32 atoms): 117 to 187 s each on 32 vCPUs (AMD EPYC, Intel Xeon).", "PBEsol forces on displaced atoms in VASP (32 atoms): 660 s on 32 vCPUs (AMD EPYC).", "r²SCAN+rVV10 relaxation in VASP (32 atoms): 826 s on 32 vCPUs (AMD EPYC).", "PBEsol permittivity and Born charges by perturbation theory in VASP, 2 runs (32 atoms): 423 to 480 s each on 32 vCPUs (AMD EPYC).", "r²SCAN+rVV10 forces on displaced atoms in VASP, 2 runs (32 atoms): 526 to 710 s each on 32 vCPUs (AMD EPYC, Intel Xeon).", "r²SCAN+rVV10 relaxation under constant forces in VASP (32 atoms): 618 s on 32 vCPUs (AMD EPYC).", "r²SCAN+rVV10 levels on a fine mesh in VASP (32 atoms): 182 s on 32 vCPUs (AMD EPYC).", "PBEsol relaxation under constant forces in VASP (32 atoms): 127 s on 32 vCPUs (AMD EPYC).", "PBEsol levels on a fine mesh in VASP, 2 runs (32 atoms): 95 to 96 s each on 32 vCPUs (AMD EPYC, Intel Xeon).", "LDA relaxation in VASP (32 atoms): 229 s on 32 vCPUs (AMD EPYC).", "LDA forces on displaced atoms in VASP (32 atoms): 298 s on 32 vCPUs (AMD EPYC).", "LDA permittivity and Born charges by perturbation theory in VASP (32 atoms): 325 s on 32 vCPUs (AMD EPYC).", "LDA relaxation under constant forces in VASP (32 atoms): 90 s on 32 vCPUs (Intel Xeon).", "LDA levels on a fine mesh in VASP (32 atoms): 86 s on 32 vCPUs (AMD EPYC).", "HSE06 single point in VASP, 3 runs (16 to 32 atoms): 140 to 322 s each on 32 vCPUs (AMD EPYC, Intel Xeon).", "dielectric-dependent hybrid single point in VASP (32 atoms): 343 s on 32 vCPUs (Intel Xeon).", "PBEsol relaxation in VASP, 4 runs (16 atoms): 27 to 160 s each on 16 vCPUs (AMD EPYC, Intel Xeon).", "PBEsol forces on displaced atoms in VASP, 2 runs (16 atoms): 86 to 248 s each on 16 vCPUs (AMD EPYC).", "r²SCAN+rVV10 relaxation in VASP, 2 runs (16 atoms): 439 to 951 s each on 16 vCPUs (AMD EPYC).", "PBEsol permittivity and Born charges by perturbation theory in VASP, 2 runs (16 atoms): 111 to 528 s each on 16 vCPUs (AMD EPYC, Intel Xeon).", "r²SCAN+rVV10 forces on displaced atoms in VASP, 2 runs (16 atoms): 383 to 694 s each on 16 vCPUs (AMD EPYC).", "LDA relaxation in VASP, 2 runs (16 atoms): 36 to 184 s each on 16 vCPUs (AMD EPYC, Intel Xeon).", "LDA forces on displaced atoms in VASP, 2 runs (16 atoms): 42 to 131 s each on 16 vCPUs (AMD EPYC).", "PBEsol levels on a fine mesh in VASP, 2 runs (16 atoms): 38 to 185 s each on 16 vCPUs (AMD EPYC, Intel Xeon)."]}